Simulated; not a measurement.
{"material": "amorphous Ti₈₁Nb₁₉ oxide", "family": "optical oxide films and glasses", "design": {"base": "Ti", "second": "Nb", "second_percent": 19, "third": null, "third_percent": 0, "fourth": null, "fourth_percent": 0}, "nominal_atomic_percent": {"Nb": 6.14, "O": 67.69, "Ti": 26.17}, "method": "One cell of this glass, which learned potentials quenched from the melt and DFT then relaxed. One cell's values scatter about the glass's. Springs kept the hot anions from pairing. So fast a quench leaves more disorder than a real glass has, and the composition may really crystallise or unmix. VASP then calculated the cells in r²SCAN+rVV10 at one k-point, without spin. A cell counts as relaxed if no force is over 0.15 eV/Å. A learned potential proposes how the ions follow a strain or a field, and directions in which it slides are pinned. That can leave one cell's modulus a fifth too high. The moduli are Voigt's averages, an upper bound. Neighbours are counted within 1.32 times the cation's usual distance to its three nearest anions, and their means are over the cations. The mean bond length averages each kind of bond's median. The formation energy is from the elements' crystals and molecules, whose runs had their own cutoff and k-meshes, with no correction. The electrons' responses are plain r²SCAN's. The spectrum is of independent electrons on a finer mesh, with the empty bands raised by HSE06's shift. Tauc's line is fitted where α is 30,000 to 200,000 per cm, and no gap is given where it ends well below the cells' lowest transitions. The index is at 633 nm, from ε∞ in a finite field, with that spectrum's dispersion.", "check_against_measurements": {"summary": "Against measurements on dense films and bulk glasses of oxides and oxynitrides, this method's mean error, and its root-mean-square error in a change, were: density 1% low and 5% (45 cases); Young's modulus 18% low and 21% (29 cases); index 1% high and 3% (34 cases); dielectric constant κ 3% low and 37% (76 cases); Tauc gap 13% low and 23% (31 cases, and 1 with no value). Over amorphous materials of all sorts, they were 1% high and 2% for 50 bond lengths, and 1% high and 13% for 53 coordination numbers. No formation energy or thermal conductivity was compared.", "properties": {"density": {"bar": "met", "least_change_taken_as_resolved": "12%"}, "Young's modulus": {"bar": "missed, with an error in a change of 21% (23% among films), against a bar of 11% and 64% for predicting no change", "least_change_taken_as_resolved": "26%"}, "refractive index": {"bar": "missed, with an error in a change of 4.1% among films, against a bar of 3.5% and 19% for predicting no change", "least_change_taken_as_resolved": "7%"}, "dielectric constant κ": {"bar": "missed, with an error in a change of 37% (45% among films), against a bar of 15% and 90% for predicting no change", "least_change_taken_as_resolved": "57%"}, "Tauc gap": {"bar": "missed, with an error in a change of 23%, against a bar of 9% and 39% for predicting no change", "least_change_taken_as_resolved": "26%"}, "mean bond length": {"bar": "missed, with an error in a change of 2.7% among films, against a bar of 2% and 22% for predicting no change", "least_change_taken_as_resolved": "4%"}, "mean coordination number": {"bar": "missed, with an error in a change of 13% (15% among films), against a bar of 10% and 69% for predicting no change", "least_change_taken_as_resolved": "17%"}}}, "atoms_in_the_cell": {"Nb": 6, "O": 67, "Ti": 26}, "density_g_per_cm3": 4.003, "youngs_modulus_gpa": 120.433, "mean_coordination": 5.656, "mean_bond_length_angstrom": 1.961, "formation_energy_ev_per_atom": -3.183, "bulk_modulus_gpa": 107.804, "shear_modulus_gpa": 45.834, "failures": [], "structure_from_the_learned_potential": {"cubic_cell_side_angstrom": 10.589, "positions_angstrom": {"Nb": [[1.549, 3.627, 9.502], [3.431, 0.616, 1.124], [0.652, 9.338, 3.105], [1.521, 4.979, 4.771], [6.385, 6.735, 9.39], [0.278, 0.973, 0.459]], "O": [[1.116, 7.953, 1.97], [2.117, 3.164, 7.66], [8.479, 3.65, 7.51], [2.485, 7.083, 10.355], [8.868, 1.343, 0.567], [9.393, 6.42, 7.216], [0.007, 2.346, 2.173], [3.637, 3.752, 9.477], [5.697, 3.22, 8.099], [3.279, 8.595, 7.126], [5.54, 2.583, 3.872], [0.129, 10.337, 9.762], [3.731, 0.706, 7.806], [2.09, 1.724, 0.045], [4.759, 7.853, 8.992], [10.548, 8.171, 8.818], [3.845, 9.26, 1.771], [8.236, 6.74, 9.92], [1.841, 3.095, 4.241], [5.796, 7.729, 0.551], [8.086, 7.302, 2.205], [1.006, 5.24, 3.023], [5.733, 8.108, 3.124], [0.108, 0.456, 4.259], [2.329, 9.286, 4.112], [6.251, 3.482, 1.197], [3.077, 2.466, 2.276], [0.072, 2.569, 9.782], [10.46, 6.287, 0.524], [3.465, 5.06, 4.348], [3.522, 9.812, 10.082], [8.708, 9.381, 6.907], [1.775, 4.424, 0.781], [6.604, 10.473, 1.843], [8.649, 0.707, 8.495], [0.771, 5.194, 8.895], [1.593, 0.091, 1.723], [6.103, 5.482, 3.045], [3.875, 2.9, 6.0], [8.776, 6.277, 4.849], [2.876, 0.848, 5.131], [8.69, 4.363, 10.464], [10.287, 8.251, 4.241], [7.062, 2.242, 9.829], [7.726, 8.467, 4.941], [3.49, 6.628, 2.071], [0.879, 0.608, 7.325], [4.066, 5.656, 7.154], [5.758, 5.169, 9.922], [6.926, 1.183, 6.564], [8.022, 9.223, 0.051], [6.564, 6.662, 7.568], [3.936, 7.746, 4.877], [5.897, 6.49, 5.218], [1.617, 6.579, 5.715], [4.684, 1.618, 0.22], [8.458, 4.524, 2.305], [7.673, 4.018, 5.0], [6.06, 10.445, 9.191], [4.29, 0.616, 2.985], [5.766, 9.098, 6.903], [7.82, 2.205, 2.783], [9.782, 10.225, 2.065], [10.581, 4.271, 5.688], [0.464, 8.809, 6.509], [7.956, 0.349, 4.303], [5.632, 10.241, 4.636]], "Ti": [[7.264, 6.962, 4.021], [5.374, 3.218, 10.142], [9.387, 7.914, 5.859], [6.926, 3.833, 3.421], [7.066, 10.057, 5.959], [7.041, 8.691, 1.486], [8.947, 4.812, 6.158], [4.335, 9.28, 3.634], [3.896, 8.123, 0.222], [4.512, 6.3, 3.601], [3.621, 2.194, 4.198], [4.035, 3.895, 7.544], [4.943, 7.231, 6.663], [8.821, 5.827, 1.038], [7.715, 0.298, 9.976], [4.617, 9.799, 8.386], [10.289, 9.965, 7.924], [2.462, 1.445, 6.814], [10.045, 6.574, 9.05], [8.036, 3.052, 0.889], [1.749, 6.386, 1.241], [9.41, 1.001, 3.251], [7.401, 2.297, 7.899], [6.386, 0.906, 3.351], [1.496, 3.354, 2.335], [2.146, 8.343, 5.811]]}}, "structure_relaxed_by_dft": {"cubic_cell_side_angstrom": 10.604, "positions_angstrom": {"Nb": [[1.569, 3.633, 9.536], [3.444, 0.623, 1.11], [0.659, 9.36, 3.081], [1.512, 4.979, 4.803], [6.435, 6.772, 9.41], [0.278, 0.98, 0.457]], "O": [[1.134, 7.975, 1.951], [2.127, 3.178, 7.68], [8.456, 3.652, 7.526], [2.54, 7.073, 10.387], [8.875, 1.335, 0.569], [9.422, 6.436, 7.223], [0.003, 2.341, 2.166], [3.65, 3.772, 9.503], [5.681, 3.175, 8.112], [3.292, 8.61, 7.136], [5.542, 2.569, 3.851], [0.134, 10.363, 9.771], [3.699, 0.728, 7.795], [2.105, 1.728, 0.043], [4.802, 7.91, 8.98], [10.545, 8.187, 8.842], [3.855, 9.261, 1.746], [8.287, 6.72, 9.925], [1.834, 3.097, 4.266], [5.773, 7.698, 0.558], [8.072, 7.3, 2.196], [1.007, 5.247, 3.046], [5.731, 8.1, 3.127], [0.111, 0.454, 4.246], [2.341, 9.274, 4.101], [6.271, 3.518, 1.202], [3.068, 2.458, 2.299], [0.076, 2.58, 9.811], [10.492, 6.289, 0.55], [3.457, 5.05, 4.409], [3.543, 9.867, 10.061], [8.731, 9.411, 6.889], [1.771, 4.422, 0.802], [6.602, 10.477, 1.821], [8.65, 0.706, 8.524], [0.802, 5.208, 8.927], [1.598, 0.094, 1.724], [6.101, 5.473, 3.073], [3.867, 2.925, 5.994], [8.795, 6.291, 4.861], [2.871, 0.844, 5.14], [8.742, 4.359, 10.493], [10.321, 8.271, 4.241], [7.086, 2.27, 9.861], [7.742, 8.467, 4.936], [3.446, 6.583, 2.169], [0.844, 0.644, 7.328], [4.091, 5.67, 7.188], [5.817, 5.177, 9.881], [6.957, 1.182, 6.553], [7.944, 9.199, 0.005], [6.589, 6.718, 7.584], [3.961, 7.759, 4.913], [5.912, 6.499, 5.241], [1.616, 6.595, 5.715], [4.713, 1.638, 0.265], [8.477, 4.526, 2.321], [7.678, 4.032, 5.001], [6.056, 10.55, 9.156], [4.294, 0.6, 2.982], [5.782, 9.134, 6.905], [7.814, 2.196, 2.771], [9.779, 10.228, 2.061], [10.579, 4.272, 5.72], [0.473, 8.826, 6.527], [7.953, 0.334, 4.287], [5.639, 10.24, 4.625]], "Ti": [[7.266, 6.953, 4.039], [5.403, 3.243, 10.165], [9.413, 7.925, 5.85], [6.94, 3.833, 3.418], [7.091, 10.065, 5.953], [7.016, 8.68, 1.495], [8.947, 4.824, 6.181], [4.335, 9.278, 3.627], [3.91, 8.176, 0.164], [4.515, 6.282, 3.661], [3.618, 2.192, 4.21], [4.048, 3.898, 7.557], [4.943, 7.262, 6.697], [8.858, 5.825, 1.048], [7.704, 0.294, 9.999], [4.624, 9.85, 8.36], [10.297, 9.987, 7.93], [2.43, 1.468, 6.811], [10.079, 6.575, 9.058], [8.065, 3.049, 0.891], [1.784, 6.387, 1.278], [9.401, 0.985, 3.255], [7.398, 2.28, 7.912], [6.37, 0.896, 3.332], [1.489, 3.357, 2.359], [2.145, 8.36, 5.82]]}}, "run_times": ["melt and quench on the learned potential PET-MAD-S 1.6 (with VASP's single points, to correct its pressure), 6 runs (99 atoms): 4,965 to 7,181 s each on 4 vCPUs (AMD EPYC, Intel Xeon).", "r²SCAN+rVV10 relaxation in VASP, 6 runs (99 atoms): 781 to 6,921 s each on 16 vCPUs (AMD EPYC, Intel Xeon).", "r²SCAN response to a field in VASP, 4 runs (99 atoms): 1,360 to 3,666 s each on 16 vCPUs (AMD EPYC, Intel Xeon).", "r²SCAN+rVV10 force constants in VASP, 4 runs (99 atoms): 1,073 to 2,251 s each on 16 vCPUs (AMD EPYC, Intel Xeon).", "r²SCAN+rVV10 elastic constants in VASP, 5 runs (99 atoms): 1,190 to 3,271 s each on 16 vCPUs (AMD EPYC).", "HSE06 levels in VASP, 4 runs (99 atoms): 205 to 388 s each on 16 vCPUs (AMD EPYC).", "r²SCAN optical spectrum in VASP, 4 runs (99 atoms): 600 to 1,587 s each on 16 vCPUs (AMD EPYC)."]}